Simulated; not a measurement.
{"formula": "RbTl2MnBr6", "space_group": "P1", "property": "Bader charges", "method": {"name": "r²SCAN+U+rVV10 (U = 1.7 eV on Mn), with Bader's analysis of the density", "program": "our DFT code", "known_error": "In our tests on over 100 crystals, our DFT code's and VASP's mean charges of an element differed by 0.01 e in the median, and by about 0.3 e at most, in perchlorates, where our DFT code's match a calculation with all the electrons."}, "notes": ["Sites are numbered by element in the order of the structure's list, and are given only where an element's atoms differ by 0.05 e or more.", "A Bader charge is not an oxidation state: in a salt it's usually smaller, and in an alloy it also counts how the atoms share the space.", "Our own script averages the atoms' charges, and gives any maximum of the density on a bond between two like atoms of a non-metal or metalloid to those atoms.", "The values leave out spin–orbit coupling.", "The remaining notes are on the crystal's structure and ground state.", "In our tests on five chlorides and bromides, the gap in r²SCAN with a U was up to 1.5 eV too narrow.", "r²SCAN+U+rVV10 can choose the wrong magnetic order, or give one to a crystal that really has none."], "caution": "The crystal's structure or ground state is in some doubt; see the notes after the results.", "values": {"mean_charges_e": {"Rb": 0.85, "Tl": 0.68, "Mn": 1.44, "Br": -0.61}, "charges_of_unlike_sites_e": {"Br1": -0.56, "Br2": -0.7, "Br3": -0.69, "Br4": -0.57, "Br5": -0.54, "Br6": -0.57, "Br7": -0.58, "Br8": -0.6, "Br9": -0.56, "Br10": -0.69, "Br11": -0.69, "Br12": -0.57}, "mean_basin_volumes_Å3": {"Rb": 28.8, "Tl": 32.3, "Mn": 11.0, "Br": 36.7}}, "structure": {"cell": {"a": 10.946, "b": 8.771, "c": 10.415, "alpha": 91.73, "beta": 92.44, "gamma": 138.53}, "sites": [["Rb", "1a", 0, 0, 0], ["Rb", "1a", 0.6037, 0.0427, 0.4826], ["Tl", "1a", 0.0893, 0.4708, 0.7594], ["Tl", "1a", 0.1101, 0.6165, 0.2455], ["Tl", "1a", 0.5117, 0.528, 0.2608], ["Tl", "1a", 0.6558, 0.515, 0.7447], ["Mn", "1a", 0.0947, 0.0348, 0.5096], ["Mn", "1a", 0.5981, 0.0458, 0.0051], ["Br", "1a", 0.2071, 0.207, 0.7347], ["Br", "1a", 0.2471, 0.4551, 0.4393], ["Br", "1a", 0.2968, 0.5695, 0.0412], ["Br", "1a", 0.3972, 0.1885, 0.4854], ["Br", "1a", 0.4083, 0.0123, 0.836], ["Br", "1a", 0.5049, 0.1393, 0.1756], ["Br", "1a", 0.684, 0.9436, 0.8325], ["Br", "1a", 0.7771, 0.0623, 0.1797], ["Br", "1a", 0.7915, 0.8774, 0.5302], ["Br", "1a", 0.8986, 0.5139, 0.9723], ["Br", "1a", 0.94, 0.6117, 0.5773], ["Br", "1a", 0.9854, 0.8603, 0.2852]], "relaxed_in": "r²SCAN+U+rVV10 (U = 1.7 eV on Mn)", "starting_structure": "a calculated one from the Alexandria database"}, "ground_state": {"method": "r²SCAN+U+rVV10", "program": "our DFT code", "energy_above_hull_meV_per_atom": 95, "magnetic_order": "ferromagnetic", "kind_of_order_is_decided_in_this_method": false}, "notes_on_the_results": {"notes": ["The remaining notes are on the crystal's structure and ground state.", "The crystal's relaxation began in space group P1 with 10 atoms in the primitive cell, and didn't keep that symmetry.", "The magnetic order is undecided, since an order that lay near or below parallel spins in rougher runs has no final run on this structure."]}, "run_times": {"this_property": ["Our DFT code, r²SCAN+U+rVV10 single point with Bader charges (40 atoms, 48 k-points, spin-polarised): 4.8 min on 16 vCPUs (AMD EPYC)."]}}